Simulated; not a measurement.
{"formula": "Ag2Nb4O11", "space_group": "R3c", "property": "relaxed structure and formation energy", "method": {"name": "r²SCAN", "program": "dft", "known_error": "On oxides and halides in our tests, it missed measured formation enthalpies by 0.07 eV per atom and volumes by 1% on average. Its competing phases and elements may have used any of our builds. Put on one zero, their energies agreed within 0.13 meV per atom in nine of ten, but about one magnetic run in fifty ended in another state."}, "notes": ["The hull is built from a list of measured and predicted phases of these elements, in the same method. Most of those were relaxed by a learned potential and then loosely by DFT, which in a few left the potential's cell as it was.", "In our tests the cohesive energies of 22 transition metals missed by 0.4 eV per atom on average, and a compound carries its elements' errors in proportion.", "A label such as Ag1 counts that element's sites, in the structure's order.", "The formation energy is relative to fcc Ag, bcc Nb and O₂ molecules.", "r²SCAN puts Cu's and Ag's filled d levels too high, so such a compound's gap is typically 0.8 to 1.5 eV too narrow, and can close."], "values": {"formation_energy_eV_per_atom": -2.416, "energy_above_hull_meV_per_atom": 5, "cohesive_energy_eV_per_atom": 6.11, "band_gap_eV": 2.72, "gap_is_direct": false, "least_direct_gap_eV": 2.73, "density_g_per_cm3": 6.12, "volume_Å3_per_atom": 12.19, "magnetic_order": "none", "dimensions_of_bonding": 3, "is_polar": true, "nearest_neighbours_Å": {"Nb–O": 1.87, "Ag–O": 2.49}, "neighbours": {"Ag1": "7 O (3 at 2.49, 3 at 2.72 and 1 at 2.75 Å)", "Ag2": "7 O (3 at 2.58, 3 at 2.61 and 1 at 3.05 Å) [3 more O at 3.25 Å]", "Nb1": "6 O (3 at 1.90 and 3 at 2.11 Å) [NbO₆ octahedron, uneven bonds, angles 83 to 97°]", "Nb2": "7 O (6 at 1.87 to 2.10 and 1 at 2.41 Å) [NbO₇ pentagonal bipyramid]", "O1 and O2": "3 Nb at 2.01 to 2.02 Å and 1 Ag at 2.75 to 3.05 Å", "O3": "2 Nb at 1.87 and 2.11 Å (140° apart) and 2 Ag at 2.61 and 2.72 Å", "O4": "2 Nb at 1.90 and 2.10 Å (129° apart) and 2 Ag at 2.49 and 2.58 Å", "O5": "3 Nb (1 at 2.00, 1 at 2.01 and 1 at 2.41 Å, the nearest two 156° apart)"}, "shortest_distances_of_other_pairs_Å": {"Nb–Nb": 3.4, "Ag–Nb": 3.58, "Ag–Ag": 3.6}, "lowest_mixture_of_other_formulas": [{"formula": "AgNbO3", "space_group": "C2/m", "share_of_atoms": 0.588, "formation_energy_eV_per_atom": -2.095, "structure_is_by_analogy": true}, {"formula": "Nb2O5", "space_group": "C2/c", "share_of_atoms": 0.412, "formation_energy_eV_per_atom": -2.889, "structure_is_from": "the Materials Project"}], "energy_above_that_mixture_meV_per_atom": 5}, "measured": ["Measured at an unlisted temperature, in space group Cc: a = 10.764 Å, b = 6.201 Å, c = 12.858 Å and β = 106.18° (Masó and West, Journal of Materials Chemistry, 2010; COD 7212164). The relaxed volume is 0.5% larger. The relaxed crystal is more symmetric than the measured one: its cell's shape differs by strains of up to 0.4%, and its atoms are displaced by up to 0.21 Å.", "Measured: band gap 3.1 eV.", "Measured: smallest direct gap 3.3 eV (powder, UV-visible diffuse reflectance).", "Measured on Nb4Ag2O11 (Cc): volume 12.12 Å³/atom (diffraction)."], "structure": {"cell": {"a": 6.208, "c": 37.245}, "sites": [["Ag", "6a", 0, 0, 0], ["Ag", "6a", 0, 0, 0.1585], ["Nb", "6a", 0, 0, 0.3272], ["Nb", "18b", 0.0038, 0.3663, 0.0795], ["O", "6a", 0, 0, 0.2405], ["O", "6a", 0, 0, 0.4263], ["O", "18b", 0.0356, 0.2772, 0.3634], ["O", "18b", 0.0833, 0.3878, 0.4685], ["O", "18b", 0.0856, 0.4176, 0.2484]], "relaxed_in": "r²SCAN", "before_relaxation": {"source": "a calculated one from the Materials Project", "space_group": "R3", "cell": {"a": 6.286, "c": 38.039}, "sites": [["Ag", "3a", 0, 0, 0], ["Ag", "3a", 0, 0, 0.1579], ["Ag", "3a", 0, 0, 0.4976], ["Ag", "3a", 0, 0, 0.6563], ["Nb", "3a", 0, 0, 0.3312], ["Nb", "3a", 0, 0, 0.8314], ["Nb", "9b", 0.0333, 0.3376, 0.9121], ["Nb", "9b", 0.0354, 0.697, 0.4117], ["O", "3a", 0, 0, 0.232], ["O", "3a", 0, 0, 0.4166], ["O", "3a", 0, 0, 0.7303], ["O", "3a", 0, 0, 0.917], ["O", "9b", 0.0009, 0.2516, 0.0761], ["O", "9b", 0.0021, 0.7519, 0.5762], ["O", "9b", 0.0216, 0.7448, 0.3555], ["O", "9b", 0.031, 0.2797, 0.856], ["O", "9b", 0.0889, 0.3907, 0.961], ["O", "9b", 0.0926, 0.7033, 0.4606]]}}, "notes_on_the_results": {"notes": ["DFT reaches this structure both by itself and after a learned potential has taken the relaxation's first steps. No distortion of lower symmetry was looked for, except any that an order of spins or orbitals brings, so the crystal may be unstable against one.", "The crystal's relaxation began in space group R3 with 34 atoms in the primitive cell, and ended within 0.03 Å of the higher symmetry of space group R3c.", "Through its 7 O, each Ag shares edges with 3 Ag and 6 Nb, and corners with 3 Nb. Through its 6 O, Nb1 shares edges with 6 Ag, and corners with 6 Nb (Nb–O–Nb 129 to 140°). Through its 7 O, Nb2 shares edges with 2 Ag and 4 Nb, and corners with 2 Ag and 4 Nb.", "The AgNbO₃ in the mixture lies 15 meV per atom below a measured form, which is in space group Pbcm (COD 1100916).", "Another structure of this formula, a measured one (COD 7212164) in space group Cc, lies 1 meV per atom below the crystal, which counts as a tie, and has nearly the same volume.", "The relaxed crystal is itself among the listed phases, one from the Materials Project, and the Materials Project or the COD lists a sample in its space group.", "No moments survive from a start with parallel spins.", "The band gap is indirect, from a point near k = (0.11, 0.11, 0) to a point near k = (0.2, 0.2, 0). At their nearest, the two edges' k-points lie 0.17 Å⁻¹ apart. The least direct gap lies at a point near k = (0.2, 0.2, 0). Here k is in the reciprocal axes of the conventional cell."]}, "run_times": {"relaxation_and_ground_state": ["The learned potential PET-MAD, first guess at the structure, which DFT may not use (34 atoms): 11 s on 4 vCPUs (Intel Xeon).", "r²SCAN single point, 2 runs (34 atoms, spin-polarised): 12 s (32 k-points) and 14 s (25 k-points) on 16 vCPUs (AMD EPYC).", "r²SCAN relaxation, 3 runs (34 atoms): from 13 s (100 k-points, 2 steps) to 19 s (32 k-points, 10 steps) on 16 vCPUs (AMD EPYC), summing to 46 s.", "r²SCAN single point with band energies, 2 runs (34 atoms, 32 k-points): 22 s (bands at 41 k-points) and 38 s (bands at 46 k-points) on 16 vCPUs.", "Together these used 36 vCPU-minutes."]}}